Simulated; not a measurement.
{"formula": "NiSi", "space_group": "Pnma", "property": "relaxed structure and formation energy", "method": {"name": "r²SCAN", "program": "dft", "known_error": "On alloys and other crystals with few anions or none in our tests, it missed measured formation enthalpies by 0.05 eV per atom and volumes by 1.5% on average."}, "notes": ["A learned potential took the relaxation's first steps, and DFT finished it. No distortion of lower symmetry was looked for, except any that an order of spins or orbitals brings, so the crystal may be unstable against one.", "The hull is built from a list of measured and predicted phases of these elements, in the same method. Most of those were relaxed by a learned potential and then loosely by DFT, which in a few left the potential's cell as it was.", "In our tests the cohesive energies of 22 transition metals missed by 0.4 eV per atom on average, and a compound carries its elements' errors in proportion.", "The states at the Fermi level are averaged over about 0.1 eV.", "The formation energy is relative to ferromagnetic fcc Ni and diamond Si."], "structure": {"cell": {"a": 5.105, "b": 3.353, "c": 5.559}, "sites": [["Ni", "4c", 0.0079, 0.25, 0.1888], ["Si", "4c", 0.1787, 0.25, 0.584]], "relaxed_in": "r²SCAN", "before_relaxation": {"source": "a measured one from the Crystallography Open Database", "space_group": "Pnma", "cell": {"a": 5.173, "b": 3.338, "c": 5.605}, "sites": [["Ni", "4c", 0.0078, 0.25, 0.1875], ["Si", "4c", 0.1787, 0.25, 0.5825]]}}, "values": {"formation_energy_eV_per_atom": -0.475, "energy_above_hull_meV_per_atom": 0, "cohesive_energy_eV_per_atom": 5.14, "band_gap_eV": 0.0, "states_at_fermi_level_per_eV_per_atom": 0.25, "unenhanced_sommerfeld_coefficient_mJ_per_K2_per_mol_of_atoms": 0.59, "density_g_per_cm3": 6.06, "volume_Å3_per_atom": 11.89, "magnetic_order": "none", "dimensions_of_bonding": 3, "is_polar": false, "nearest_neighbours_Å": {"Ni–Si": 2.26}, "neighbours": {"Ni": "6 Si at 2.26 to 2.39 Å and 4 Ni (2 at 2.64 and 2 at 2.69 Å)", "Si": "6 Ni at 2.26 to 2.39 Å and 2 Si at 2.65 Å"}, "lowest_mixture_of_other_formulas": [{"formula": "Ni3Si2", "space_group": "Cmcm", "share_of_atoms": 0.625, "formation_energy_eV_per_atom": -0.504, "structure_is_from": "the Materials Project"}, {"formula": "NiSi2", "space_group": "Fm-3m", "share_of_atoms": 0.375, "formation_energy_eV_per_atom": -0.351, "structure_is_from": "the Materials Project"}], "energy_above_that_mixture_meV_per_atom": -28}, "measured": ["Measured at an unlisted temperature: a = 5.173 Å, b = 3.338 Å and c = 5.605 Å (Lord et al., Journal of Applied Crystallography, 2015; COD 2300558). The relaxed volume is 1.7% smaller. In the measured cell, the relaxed fractional coordinates put every atom within 0.01 Å of its measured place.", "The measured enthalpy of formation is −0.447 eV per atom, taken here to be of the form with space group Pnma (quoted by Connétable and Thomas, Journal of Alloys and Compounds, 2011).", "Measurements find no magnetic order, at 0.48 K, by elastic neutron scattering, on a powder (Dahal et al., arXiv:1602.05840, 2016).", "The measured bulk modulus is 165 GPa, with its pressure derivative fixed at 4, at room temperature, by x-ray diffraction under pressure, on a powder (Lord et al., Journal of Applied Crystallography, 2012).", "The measured Debye temperature is 497 K, from the low-temperature heat capacity (quoted by Connétable and Thomas, Physical Review B, 2009).", "The measured melting point is 1251 K, by differential thermal analysis (Teyssier et al., arXiv:0710.4012, 2007).", "The measured heat capacity is 22.77 J/(K·mol of atoms), at 298 K, by adiabatic calorimetry (Acker et al., Thermochimica Acta, 1999).", "The measured standard entropy is 23.79 J/(K·mol of atoms), at 298 K, by adiabatic calorimetry (Acker et al., Thermochimica Acta, 1999).", "The measured highest Raman-active phonon that isn't an LO mode is 398 cm⁻¹, the highest of the Raman lines seen, at room temperature, by Raman scattering, on a polycrystalline film (Karabko et al., Journal of Applied Physics, 2009).", "The measured resistivity is about 10 μΩ cm, along a, at room temperature, on a single crystal (quoted by Dahal et al., arXiv:1602.05840, 2016). In this crystal's measurements the axes have been renamed where needed, so that a, b and c should be those of about 5.17, 3.34 and 5.61 Å. The papers and the calculated cell may name them otherwise.", "The measured Sommerfeld coefficient is 1.73 mJ/K² per mole of formula units (quoted by Dahal et al., arXiv:1602.05840, 2016).", "A measured enthalpy of formation is usually for about 298 K, and from the elements in their standard states. It includes zero-point motion and the heat that the compound and its elements take up from 0 K, which a calculated formation energy leaves out.", "Measured: Sommerfeld coefficient 0.865 mJ/(K² mol of atoms).", "Measured: band gap 0 eV (metallic, no gap).", "Measured: density 5.86 g/cm³ (B31 (MnP type)).", "Measured: formation enthalpy -86.3 kJ/mol.", "Measured: formation enthalpy -85.3 kJ/mol (298 K).", "Measured: formation enthalpy -20.6 kcal/mol (298 K).", "Measured: volume 12.10 Å³/atom (diffraction)."], "notes_on_the_results": {"notes": ["Learned potentials relaxed some other structures of this formula and put them higher, and DFT didn't calculate them, so one may still be lower. The nearest are in space groups Pbam, Pmmn and P6_3/mmc, and are estimated to lie about 30, 60 and 90 meV per atom higher.", "The relaxed crystal is itself among the listed phases, one from the Materials Project, and the Materials Project or the COD lists a sample in its space group.", "No lower state came from starting with parallel spins.", "Its electrons could fill whole bands, but these overlap the next by at least 1.91 eV."]}, "run_times": {"relaxation_and_ground_state": ["r²SCAN single point, 5 runs (8 atoms): from 5 s (350 k-points, light settings) to 45 s (350 k-points, spin-polarised, light settings) on 4 vCPUs, summing to 2.1 min.", "r²SCAN relaxation (8 atoms, 400 k-points, 9 steps): 53 s on 16 vCPUs (Intel Xeon).", "r²SCAN single point with band energies (8 atoms, 480 k-points, bands at 390 k-points): 8 s on 16 vCPUs (AMD EPYC).", "Together these used 25 vCPU-minutes."]}}